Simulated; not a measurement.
{"formula": "NaCrSe2", "space_group": "R-3m", "property": "electronic permittivity and Born charges", "method": {"name": "HSE06 perturbation theory, with the ions held, on the structure from r²SCAN, in its magnetic order", "program": "dft", "known_error": "In our tests of HSE06 on 15 magnetic insulators, beside four in which it gave no value or didn't finish, the electronic permittivity was typically 6% from the measured one, and no crystal's mean error was much over 10%, except in two compounds of Eu, whose values were 20 and 51% too high."}, "notes": ["The indices and the reflectance, at normal incidence, hold well below the gap and above the vibrations, and the polarisability is by Clausius and Mossotti's relation. A single permittivity is a mean over directions, and the single index and the reflectance follow from the mean electronic permittivity. The principal indices are listed lowest first, and the birefringence is their spread.", "Tensors have x along a and y in the plane of a and b, and a Born tensor is that of the atom at its site's listed position, with a row for each direction of the field.", "The structure's stability wasn't tested in HSE06.", "The remaining notes are on the crystal's structure and ground state.", "r²SCAN can choose the wrong magnetic order, or give one to a crystal that really has none."], "caution": "Some of these results are doubtful; see the notes after them.", "structure": {"cell": {"a": 3.762, "c": 20.287}, "sites": [["Na", "3a", 0, 0, 0], ["Cr", "3b", 0, 0, 0.5], ["Se", "6c", 0, 0, 0.2342]], "relaxed_in": "r²SCAN", "starting_structure": "a measured one from the Crystallography Open Database"}, "values": {"electronic_permittivity": 7.49, "refractive_index": 2.74, "principal_refractive_indices": [2.272, 2.943, 2.943], "birefringence": 0.671, "reflectance_below_the_gap": 0.216, "electronic_polarisability_Å3_per_formula_unit": 13.5, "electronic_permittivity_tensor": [[8.66, 0, 0], [0, 8.66, 0], [0, 0, 5.16]], "born_charges_e": [{"site": "Na", "mean": 1.38, "tensor": [[1.12, 0, 0], [0, 1.12, 0], [0, 0, 1.9]]}, {"site": "Cr", "mean": 2.19, "tensor": [[2.99, 0, 0], [0, 2.99, 0], [0, 0, 0.58]]}, {"site": "Se", "mean": -1.78, "tensor": [[-2.06, 0, 0], [0, -2.06, 0], [0, 0, -1.24]]}]}, "ground_state": {"method": "r²SCAN", "program": "dft", "energy_above_hull_meV_per_atom": 0, "magnetic_order": "ferromagnetic", "kind_of_order_is_decided_in_this_method": false}, "notes_on_the_results": {"notes": ["Where the gap without exact exchange is narrow or closed, as it is here, HSE06's electronic permittivity can be far off.", "The remaining notes are on the crystal's structure and ground state.", "The magnetic order is undecided, since the lowest states are too close to rank with confidence.", "The gap depends on the order: in r²SCAN and on the same k-points, another state, with opposed spins and no net moment, has a gap that is 0.25 eV wider.", "Without a U, the gap in r²SCAN of a compound with moments on an open d shell can be several times too narrow."]}, "run_times": {"this_property": ["HSE06 single point (4 atoms, 108 k-points, spin-polarised): 8 s on 16 vCPUs (Intel Xeon).", "HSE06 DFPT permittivity and Born charges with their ground state (4 atoms, 108 k-points, further k-points of its own for the field's response, spin-polarised): 4.8 min on 16 vCPUs (Intel Xeon).", "Together these used 78 vCPU-minutes."]}}